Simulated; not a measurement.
{"formula": "Sc3AsSe2", "space_group": "C2/m", "property": "relaxed structure and formation energy", "method": {"name": "r²SCAN", "program": "dft", "known_error": "On compounds other than oxides and halides in our tests, it missed measured formation enthalpies by 0.06 eV per atom and volumes by 1.6% on average. Its competing phases and elements may have used any of our builds. Put on one zero, their energies agreed within 0.13 meV per atom in nine of ten, but about one magnetic run in fifty ended in another state."}, "notes": ["A learned potential took the relaxation's first steps, and DFT finished it. No distortion of lower symmetry was looked for, except any that an order of spins or orbitals brings, so the crystal may be unstable against one.", "The hull is built from a list of measured and predicted phases of these elements, in the same method. Most of those were relaxed by a learned potential and then loosely by DFT, which in a few left the potential's cell as it was.", "In our tests the cohesive energies of 22 transition metals missed by 0.4 eV per atom on average, and a compound carries its elements' errors in proportion.", "The states at the Fermi level are averaged over about 0.1 eV.", "A label such as Sc1 counts that element's sites, in the structure's order.", "The formation energy is relative to hcp Sc (ferromagnetic in r²SCAN, unlike the real metal; the moments lower that metal by about 40 meV per Sc atom), black As (not its usual form) and trigonal Se."], "structure": {"cell": {"a": 6.689, "b": 11.597, "c": 6.718, "beta": 109.33}, "sites": [["Sc", "4i", 0.2646, 0, 0.762], ["Sc", "8j", 0.249, 0.3286, 0.762], ["As", "4g", 0, 0.333, 0], ["Se", "2a", 0, 0, 0], ["Se", "2d", 0, 0.5, 0.5], ["Se", "4h", 0, 0.1643, 0.5]], "relaxed_in": "r²SCAN", "before_relaxation": {"source": "a guess, made by putting other elements into another crystal's structure, and relaxing or resizing it with learned potentials", "space_group": "C2/m", "cell": {"a": 6.696, "b": 11.588, "c": 6.723, "beta": 109.38}, "sites": [["Sc", "4i", 0.2647, 0, 0.7643], ["Sc", "8j", 0.249, 0.3284, 0.7619], ["As", "4g", 0, 0.3329, 0], ["Se", "2a", 0, 0, 0], ["Se", "2d", 0, 0.5, 0.5], ["Se", "4h", 0, 0.1643, 0.5]]}}, "values": {"formation_energy_eV_per_atom": -1.786, "energy_above_hull_meV_per_atom": 4, "cohesive_energy_eV_per_atom": 5.12, "band_gap_eV": 0.0, "states_at_fermi_level_per_eV_per_atom": 0.49, "unenhanced_sommerfeld_coefficient_mJ_per_K2_per_mol_of_atoms": 1.16, "density_g_per_cm3": 4.97, "volume_Å3_per_atom": 20.49, "magnetic_order": "none", "dimensions_of_bonding": 3, "is_polar": false, "nearest_neighbours_Å": {"Sc–As": 2.66, "Sc–Se": 2.72}, "neighbours": {"Sc1": "2 As at 2.67 Å, 4 Se (1 at 2.72, 1 at 2.75 and 2 at 2.79 Å) and 1 Sc at 3.67 Å [ScAs₂Se₄ octahedron, angles 86 to 93°]", "Sc2": "2 As at 2.66 and 2.67 Å, 4 Se (2 at 2.75 and 2 at 2.81 Å) and 1 Sc at 3.68 Å [ScAs₂Se₄ octahedron, angles 87 to 93°]", "As": "6 Sc (2 at 2.66 and 4 at 2.67 Å)", "Se1": "6 Sc at 2.75 Å", "Se2": "6 Sc (2 at 2.72 and 4 at 2.81 Å)", "Se3": "6 Sc (2 at 2.75, 2 at 2.79 and 2 at 2.81 Å)"}, "lowest_mixture_of_other_formulas": [{"formula": "Sc2AsSe", "space_group": "P6_3/mmc", "share_of_atoms": 0.667, "formation_energy_eV_per_atom": -1.767, "structure_is_from": "Alexandria"}, {"formula": "ScSe", "space_group": "P6_3/mmc", "share_of_atoms": 0.333, "formation_energy_eV_per_atom": -1.836, "structure_is_by_analogy": true}], "energy_above_that_mixture_meV_per_atom": 4}, "notes_on_the_results": {"notes": ["Through its 2 As and 4 Se, each Sc shares edges with 12 Sc, and corners with 6 Sc (Sc–As/Se–Sc 177 to 180°).", "The ScSe in the mixture lies 33 meV per atom below a measured form, which is in space group Fm-3m (COD 1537916).", "Another structure of this formula, one from Alexandria in space group Immm, lies 3 meV per atom above the crystal, which counts as a tie, and has nearly the same volume.", "The relaxed crystal is itself among the listed phases, one built by analogy with a form of Sc₃PSe₂.", "No lower state came from starting with parallel or opposed spins."]}, "run_times": {"relaxation_and_ground_state": ["The learned potential PET-MAD, first guess at the structure, which DFT may not use (12 atoms): 14 s on 4 vCPUs (AMD EPYC).", "r²SCAN single point, 3 runs (12 atoms): from 16 s (36 k-points, spin-polarised) to 18 s (135 k-points, light settings) on 4 vCPUs (AMD EPYC), summing to 50 s.", "r²SCAN single point, 9 runs: from 10 s to 24 s (both of those: 12 atoms, 135 k-points, spin-polarised, light settings) on 16 vCPUs (AMD EPYC), summing to 2.4 min.", "r²SCAN relaxation (12 atoms, 180 k-points, 4 steps): 14 s on 16 vCPUs (AMD EPYC).", "r²SCAN single point with band energies (12 atoms, 192 k-points, bands at 269 k-points): 22 s on 16 vCPUs (AMD EPYC).", "Together these used 52 vCPU-minutes."]}}